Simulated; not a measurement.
{"formula": "AgBiMo4O14", "space_group": "I4", "property": "vacancy", "of": {"defect": "Bi vacancy", "charge": 0}, "method": {"name": "r²SCAN supercell, relaxed in a fixed cell", "program": "dft", "known_error": "In 25 pure metals the vacancy's energy was 0.3 eV from the measured one on average and up to 1.1 eV off, and five vacancies other than O's in compounds with a gap were 0.2 to 1.1 eV too low; no alloy or metallic compound was checked, and of magnetic compounds only two oxides, whose O vacancies were 0.3 and 0.9 eV too high."}, "notes": ["Only the neutral defect was calculated, though in a crystal with a gap a charged one may cost less.", "The values leave out spin–orbit coupling.", "The remaining notes are on the crystal's structure and ground state.", "r²SCAN puts Cu's and Ag's filled d levels too high, so such a compound's gap is typically 0.8 to 1.5 eV too narrow, and can close.", "With spin–orbit coupling a gap in r²SCAN is usually too narrow, so it needn't be nearer the real one than the gap without."], "values": {"formation_energy_with_its_atom_put_in_its_element_eV": null, "element_as": null, "change_of_net_moment_muB": null}, "structure": {"cell": {"a": 8.939, "c": 8.26}, "sites": [["Ag", "2a", 0, 0, 0.0025], ["Bi", "2a", 0, 0, 0.4089], ["Mo", "8c", 0.1226, 0.3333, 0.7178], ["O", "4b", 0, 0.5, 0.1828], ["O", "8c", 0.0656, 0.2449, 0.8917], ["O", "8c", 0.1039, 0.2095, 0.5556], ["O", "8c", 0.1097, 0.8091, 0.2365]], "relaxed_in": "r²SCAN", "starting_structure": "a calculated one from the Open Quantum Materials Database"}, "ground_state": {"method": "r²SCAN", "program": "dft", "energy_above_hull_meV_per_atom": 45, "magnetic_order": "none"}, "notes_on_the_results": {"notes": ["Its energy isn't settled. Of the 45 atoms over 5.0 Å away, it moves 4 by more than the 0.5 Å that is allowed. The largest such move is O's 0.62 Å, so the supercell may be too small for it, or the crystal unstable. In a supercell of 80 atoms that repeats every 12.2 Å, the calculation gave 6.20 eV for the vacancy, against rhombohedral Bi (space group R-3m). The cell's net moment changed by 1.00 μB. A lone vacancy's energy in this crystal may be very different, so nothing here counts as a value. A learned potential (PET-OMat) gave DFT its first guess. Six further starting structures for DFT had a new bond between two of the vacancy's anions, or one anion moved into the empty site. Those gave no clearly lower form."]}, "run_times": {"this_property": ["The learned potential PET-OMat, relaxations of a supercell with a vacancy (79 atoms, 1 defect position): 2.6 min on 16 vCPUs (AMD EPYC).", "r²SCAN relaxation in a fixed cell, 19 runs (2×2×2 k-mesh): from 41 s (79 atoms, spin-polarised, 6 steps) to 5.1 min (79 atoms, spin-polarised, 23 steps) on 16 vCPUs (AMD EPYC), summing to 48 min.", "r²SCAN single point, 22 runs: from 26 s (80 atoms, 16 k-points) to 71 s (79 atoms, 2×2×2 k-mesh, spin-polarised) on 16 vCPUs (AMD EPYC), summing to 17 min.", "r²SCAN single point, 2 runs (20 atoms): 13 s (32 k-points) and 15 s (4×4×4 k-mesh) on 4 vCPUs (AMD EPYC).", "Together these used 18 vCPU-hours.", "Its runs, timed or not, include those on the perfect crystal, but not any shared ones behind its element's energy."]}}